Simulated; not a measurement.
{"formula": "Ga3AlAs4", "space_group": "P-43m", "property": "a dopant's or impurity's charge states, levels and formation energy", "of": {"defect": "Re on Ga's site"}, "series": ["Guests on Ga's site in Ga3AlAs4 (P-43m)", "Re on Ga's site in different crystals"], "results": {"r²SCAN": {"method": {"name": "r²SCAN supercell at one k-point, searched from several starting structures in PBEsol, corrected for its size, and set against HSE06's band edges, with the energies of the states that are stable or nearly so from a larger supercell of 96 atoms at four k-points", "program": "VASP 6.6.1 for the supercells and the alignment of the band edges, and our DFT code for the host's permittivities, gap in HSE06 and competing phases, with our own scripts for the search, the relaxations and the size correction", "known_error": "As it's run here, against 33 measured levels of 4d and 5d metals on a site (21 in Si or Ge), this method was 0.18 eV off on average, or 14% of the gap (35% at worst), and mostly too high, where guessing mid-gap is 26% off. Any that it didn't find in the gap (5) count as at its edge. That passed our mark. The tests of the method as it's run here weren't blind: the calculation, and our rules for which values count, were refined after results on those cases had been seen, though nothing was fitted to them. Formation energies were checked only for 8 interstitial 3d metals in Si, and were 0.43 eV (16%) from measured ones on average, and mostly too low.", "formation_energies": "They are VASP's, all raised by 0.03 eV, which is our DFT code's difference from it on single points at a charge of 0, each with its own elements. That is because VASP's PAW files here are lighter."}, "values": {"host_band_gap_in_HSE06_eV": 1.67, "stable_charges": [2, 1, 0, -1], "transition_levels": [{"charges": "+2/+1", "above_valence_band_eV": 0.03, "below_conduction_band_eV": 1.65}, {"charges": "+1/0", "above_valence_band_eV": 0.47, "below_conduction_band_eV": 1.2}, {"charges": "0/-1", "above_valence_band_eV": 1.63, "below_conduction_band_eV": 0.04}], "formation_energy_with_fermi_level_at_valence_band_top_eV": {"+3": 2.85, "+2": 2.03, "+1": 2.06, "0": 2.53, "-1": 4.16, "-2": 6.21}, "formation_energy_with_fermi_level_in_mid_gap_eV": 2.53, "growth_for_these_energies": {"favours_the_defect": "most", "chemical_potentials_from_elements_at_0_K_eV": {"Re": 0.0, "Ga": -0.75}, "in_equilibrium_with": ["elemental Re", "solid Re₆As₁₃ (structure by analogy)", "solid GaAs from the Materials Project"]}, "unpaired_electrons": {"+2": 2, "+1": 1, "0": 0, "-1": 1}, "capture_of_a_carrier": {"check_of_the_relaxation_energy": {"method": "r²SCAN in VASP, on its own structures, corrected for each cell's size", "in_the_first_supercell_at_one_k_point_eV": 0.08, "in_96_atoms_with_four_k_points_eV": 0.08}, "charge_before": 1, "captures": "electron", "zero_phonon_line_eV": 1.2, "relaxation_energy_eV": 0.08, "mean_phonon_energy_meV": null, "huang_rhys_factor": null, "classical_barrier_to_nonradiative_capture_eV": null, "emission_peak_if_radiative_eV": 1.12, "emission_width_at_300_K_eV": 0.15}}, "bader_charges": {"method": "Bader's partition of r²SCAN's density in our DFT code, on VASP's structures and spins, in units of e. They are usually much smaller than formal charges.", "by_the_cell's_charge": {"+2": {"guest": 0.58, "atom_that_it_replaces": 0.77, "nearest_neighbours": [{"element": "As", "count": 4, "mean_charge": -0.87, "in_the_perfect_crystal": -1.1}]}, "+1": {"guest": 0.51, "atom_that_it_replaces": 0.77, "nearest_neighbours": [{"element": "As", "count": 4, "mean_charge": -0.92, "in_the_perfect_crystal": -1.1}]}, "0": {"guest": 0.42, "atom_that_it_replaces": 0.77, "nearest_neighbours": [{"element": "As", "count": 4, "mean_charge": -0.97, "in_the_perfect_crystal": -1.1}]}, "−1": {"guest": 0.32, "atom_that_it_replaces": 0.77, "nearest_neighbours": [{"element": "As", "count": 4, "mean_charge": -1.01, "in_the_perfect_crystal": -1.1}]}}}, "second_code": {"method": "Our DFT code repeated the stable states in r²SCAN as single points on VASP's structures and spins, with its own PAW files and its own energies of the elements. It then searched each for a lower electronic state, with the spin free and the atoms held. The structures, the band edges, any change in a larger supercell and any hydrogen-like estimate are taken from the first calculation, so those aren't checked.", "levels_above_valence_band": {"(+2/+1)": {"VASP_eV": 0.03, "dft_eV": 0.04, "difference_as_percent_of_the_gap": 0.7}, "(+1/0)": {"VASP_eV": 0.47, "dft_eV": 0.49, "difference_as_percent_of_the_gap": 0.9}, "(0/−1)": {"VASP_eV": 1.63, "dft_eV": 1.63, "difference_as_percent_of_the_gap": 0.1}}, "formation_energy_from_the_elements_in_mid_gap": {"VASP_eV": 3.25, "dft_eV": 3.28, "difference_as_percent": 0.9}, "search_by_charge": {"+2": "It found no state more than 0.05 eV lower.", "+1": "It found no state more than 0.05 eV lower.", "0": "It found no state more than 0.05 eV lower.", "−1": "It found no state more than 0.05 eV lower."}}, "g0w0": {"method": "Our DFT code ran G₀W₀ from r²SCAN, without spin–orbit coupling, on the host's own cell, with a k-mesh of 3×3×3, and on the defect's closed shells, with the supercell's 48 sites and one k-point. A closed shell's quasiparticle gives the level with the atoms held, and our own code corrects that for the cell's size, taking its charge as a point. VASP's energy of the relaxation that follows is added where an electron leaves, and subtracted where one arrives. A level that takes several electrons at once is the mean of its steps. These levels weren't converged in the cell's size or checked against measurements, and a d or f level can depend strongly on the functional from which G₀W₀ starts.", "host's_gap_eV": 1.77, "levels": {"(+1/0)": {"r²SCAN's_level_as_percent_of_HSE06's_gap": 28, "G₀W₀'s_level_above_its_valence_band_eV": 0.54, "as_percent_of_its_gap": 31, "steps": [{"from_charge": 0, "to_charge": 1, "G₀W₀'s_level_with_the_atoms_held_eV": 0.46, "r²SCAN's_relaxation_energy_eV": 0.07, "change_in_a_larger_supercell_eV": 0.01}]}, "(0/−1)": {"r²SCAN's_level_as_percent_of_HSE06's_gap": 97, "G₀W₀'s_level_above_its_valence_band_eV": 1.76, "as_percent_of_its_gap": 100, "steps": [{"from_charge": 0, "to_charge": -1, "G₀W₀'s_level_with_the_atoms_held_eV": 1.83, "r²SCAN's_relaxation_energy_eV": 0.13, "change_in_a_larger_supercell_eV": 0.07}]}}}}, "HSE06": {"method": {"name": "HSE06 supercell at one k-point, with the atoms relaxed from where r²SCAN left them after a search in PBEsol, and corrected for its size, with r²SCAN's changes of energy in a larger supercell of 96 atoms at four k-points", "program": "Our DFT code, after the semilocal runs in VASP 6.6.1, with our own scripts for the search, the relaxations and the size correction", "known_error": "As it's run here, against 33 measured levels of 4d and 5d metals on a site (21 in Si or Ge), this method was 0.12 eV off on average, or 10% of the gap (32% at worst), and mostly too high, where guessing mid-gap is 26% off. Any that it didn't find in the gap (6) count as at its edge. That passed our mark. The tests of the method as it's run here weren't blind: the calculation, and our rules for which values count, were refined after results on those cases had been seen, though nothing was fitted to them."}, "values": {"host_band_gap_eV": 1.67, "stable_charges": [1, 0, -1], "transition_levels": [{"charges": "+1/0", "above_valence_band_eV": 0.43, "below_conduction_band_eV": 1.24}, {"charges": "0/-1", "above_valence_band_eV": 1.65, "below_conduction_band_eV": 0.02}], "capture_of_a_carrier": {"check_of_the_relaxation_energy": {"method": "r²SCAN in VASP, on its own structures, corrected for each cell's size", "in_the_first_supercell_at_one_k_point_eV": 0.08, "in_96_atoms_with_four_k_points_eV": 0.08}, "charge_before": 1, "captures": "electron", "zero_phonon_line_eV": 1.24, "relaxation_energy_eV": 0.07, "mean_phonon_energy_meV": null, "huang_rhys_factor": null, "classical_barrier_to_nonradiative_capture_eV": null, "emission_peak_if_radiative_eV": 1.17, "emission_width_at_300_K_eV": 0.14}}}, "DD-RSH-CAM": {"method": {"name": "DD-RSH-CAM supercell at one k-point, with the atoms relaxed from where r²SCAN left them after a search in PBEsol, and corrected for its size, with r²SCAN's changes of energy in a larger supercell of 96 atoms at four k-points", "program": "Our DFT code, after the semilocal runs in VASP 6.6.1, with our own scripts for the search, the relaxations and the size correction", "known_error": "As it's run here, against 31 measured levels of 4d and 5d metals on a site (21 in Si or Ge), this method was 0.17 eV off on average, or 13% of the gap (32% at worst), and mostly too high, where guessing mid-gap is 25% off. Any that it didn't find in the gap (6) count as at its edge. That passed our mark. It gave no value for 2 more. The tests of the method as it's run here weren't blind: the calculation, and our rules for which values count, were refined after results on those cases had been seen, though nothing was fitted to them."}, "values": {"host_band_gap_eV": 1.89, "stable_charges": [2, 1, 0, -1], "transition_levels": [{"charges": "+2/+1", "above_valence_band_eV": 0.02, "below_conduction_band_eV": 1.88}, {"charges": "+1/0", "above_valence_band_eV": 0.45, "below_conduction_band_eV": 1.44}, {"charges": "0/-1", "above_valence_band_eV": 1.7, "below_conduction_band_eV": 0.2}], "capture_of_a_carrier": {"check_of_the_relaxation_energy": {"method": "r²SCAN in VASP, on its own structures, corrected for each cell's size", "in_the_first_supercell_at_one_k_point_eV": 0.08, "in_96_atoms_with_four_k_points_eV": 0.08}, "charge_before": 1, "captures": "electron", "zero_phonon_line_eV": 1.44, "relaxation_energy_eV": 0.07, "mean_phonon_energy_meV": null, "huang_rhys_factor": null, "classical_barrier_to_nonradiative_capture_eV": null, "emission_peak_if_radiative_eV": 1.37, "emission_width_at_300_K_eV": 0.14}}}}, "agreement": "The functionals r²SCAN, HSE06 and DD-RSH-CAM agree that this defect can turn positive (a donor level) or negative (an acceptor level), but not on its charges: in r²SCAN and DD-RSH-CAM it is stable at a charge of +2, +1, 0 and −1; in HSE06 at +1, 0 and −1. A level counts here however deep it is, and needn't dope the crystal. Of the levels that can be compared, (0/−1) differs most: r²SCAN, HSE06 and DD-RSH-CAM put it 98%, 99% and 90% of the way up their gaps, and differ by 9% of the gap. These results aren't independent: the hybrids start from r²SCAN's structures and spins, or from each other's, and try no other charge, and r²SCAN takes HSE06's band edges.", "formation_energy_from_the_elements_in_mid_gap": {"about": "The guest comes from its element at 0 K, and any atom that it replaces returns to its own, so no compound limits their chemical potentials. The Fermi level is in the middle of HSE06's gap, and each method has its own lowest charge there. The elements have r²SCAN's structures and magnetic orders in each method, but for weak moments and moves worth under 0.05 eV, and any change that r²SCAN found in a larger supercell is added in each. Unless it's noted otherwise, the r²SCAN and rev-vdW-DF2 values are VASP's, shifted by our DFT code's difference from it on single points in r²SCAN. The HSE06 value comes from the same code and supercells as its levels, with no dispersion forces. The rev-vdW-DF2 value comes from single points in VASP on r²SCAN's structures and spins, at each charge within 0.5 eV of the lowest in r²SCAN. HSE06's and rev-vdW-DF2's formation energies haven't been checked against measurements. HSE06's value rests on elemental Re, and a hybrid is poorly suited to a metal with partly filled d bands.", "r²SCAN": {"program": "VASP, shifted towards our DFT code", "charge": 0, "energy_eV": 3.28}, "HSE06": {"program": "our DFT code", "charge": 0, "energy_eV": 3.29, "by_charge_with_fermi_level_at_valence_band_top_eV": {"+1": 2.86, "0": 3.29, "−1": 4.95}}, "rev-vdW-DF2": {"program": "VASP, shifted towards our DFT code", "charge": 0, "energy_eV": 3.35}, "agreement": {"on_the_sign": "they agree", "spread_eV": 0.07, "spread_as_percent_of_the_mean_size": 2}}, "explaining_quantities": {"about": "These are for the first supercell, and the charges that came out stable, except those whose energy is only an estimate. Each functional relaxes from the last one's structure, and stops once it's predicted to gain under 8 meV more (16 in r²SCAN, after its first step), so distances may be a few hundredths of an Å off its own minimum, or still the last one's. One k-point can split bonds that should be equal, by as much as 6% for a soft centre in a narrow gap, and so a splitting of that size doesn't show a real distortion. A guest's move off its site may be false too. Orbitals are Kohn–Sham ones at the supercell's one k-point, which misses the band edges, and count from that functional's own valence-band top with no correction for the cell's charge, so they aren't transition levels. The nearest atoms needn't all be bonded.", "host_band_edges_on_r²SCAN's_structure_with_the_mean_potentials_aligned": {"r²SCAN": {"valence_band_top_eV": 0.0, "conduction_band_bottom_eV": 1.28}, "HSE06": {"valence_band_top_eV": -0.18, "conduction_band_bottom_eV": 1.49}}, "host_static_permittivity_in_r²SCAN_principal_values": [12.6, 12.6, 12.6], "r²SCAN": {"moments_and_shares": "within VASP's atomic spheres", "nearest_atoms_of_the_replaced_atom_Å": {"As": [2.46, 2.46, 2.46, 2.46]}, "by_charge": {"+2": {"nearest_atoms_Å": {"As": [2.41, 2.42, 2.42, 2.42]}, "guest_off_its_site_Å": 0.02, "largest_move_of_a_host_atom_Å": 0.08, "the_cell's_moment_μB": 2, "moment_on_the_guest_μB": 1.45, "highest_filled_orbital": {"eV": -0.63, "percent_on_the_guest": 24}, "lowest_empty_orbital": {"eV": 0.24, "percent_on_the_guest": 62}}, "+1": {"nearest_atoms_Å": {"As": [2.42, 2.42, 2.42, 2.42]}, "guest_off_its_site_Å": 0.01, "largest_move_of_a_host_atom_Å": 0.05, "the_cell's_moment_μB": 1, "moment_on_the_guest_μB": 0.78, "highest_filled_orbital": {"eV": 0.08, "percent_on_the_guest": 61}, "lowest_empty_orbital": {"eV": 0.49, "percent_on_the_guest": 71}}, "0": {"nearest_atoms_Å": {"As": [2.41, 2.41, 2.42, 2.42]}, "guest_off_its_site_Å": 0.01, "largest_move_of_a_host_atom_Å": 0.05, "the_cell's_moment_μB": 0, "highest_filled_orbital": {"eV": 0.34, "percent_on_the_guest": 71}, "lowest_empty_orbital": {"eV": 1.39, "percent_on_the_guest": 48}}, "-1": {"nearest_atoms_Å": {"As": [2.41, 2.41, 2.42, 2.42]}, "guest_off_its_site_Å": 0.11, "largest_move_of_a_host_atom_Å": 0.11, "the_cell's_moment_μB": 1, "moment_on_the_guest_μB": 0.48, "highest_filled_orbital": {"eV": 1.16, "percent_on_the_guest": 51}, "lowest_empty_orbital": {"eV": 1.65, "percent_on_the_guest": 47}}}}, "HSE06": {"moments_and_shares": "Hirshfeld's and Voronoi's, in our DFT code", "nearest_atoms_of_the_replaced_atom_Å": {"As": [2.46, 2.46, 2.46, 2.46]}, "by_charge": {"+1": {"nearest_atoms_Å": {"As": [2.4, 2.4, 2.41, 2.41]}, "guest_off_its_site_Å": 0.01, "largest_move_of_a_host_atom_Å": 0.06, "the_cell's_moment_μB": 1, "moment_on_the_guest_μB": 0.76, "highest_filled_orbital": {"eV": -0.12, "percent_on_the_guest": 40}, "lowest_empty_orbital": {"eV": 0.98, "percent_on_the_guest": 53}}, "0": {"nearest_atoms_Å": {"As": [2.4, 2.4, 2.4, 2.41]}, "guest_off_its_site_Å": 0.0, "largest_move_of_a_host_atom_Å": 0.06, "the_cell's_moment_μB": 0, "highest_filled_orbital": {"eV": 0.13, "percent_on_the_guest": 48}, "lowest_empty_orbital": {"eV": 1.79, "percent_on_the_guest": 32}}, "-1": {"nearest_atoms_Å": {"As": [2.4, 2.4, 2.41, 2.41]}, "guest_off_its_site_Å": 0.12, "largest_move_of_a_host_atom_Å": 0.12, "the_cell's_moment_μB": 1, "moment_on_the_guest_μB": 0.53, "highest_filled_orbital": {"eV": 1.11, "percent_on_the_guest": 35}, "lowest_empty_orbital": {"eV": 2.07, "percent_on_the_guest": 28}}}}, "DD-RSH-CAM": {"moments_and_shares": "Hirshfeld's and Voronoi's, in our DFT code", "nearest_atoms_of_the_replaced_atom_Å": {"As": [2.46, 2.46, 2.46, 2.46]}, "by_charge": {"+2": {"nearest_atoms_Å": {"As": [2.4, 2.4, 2.4, 2.4]}, "guest_off_its_site_Å": 0.02, "largest_move_of_a_host_atom_Å": 0.08, "the_cell's_moment_μB": 2, "moment_on_the_guest_μB": 1.52, "highest_filled_orbital": {"eV": -0.72, "percent_on_the_guest": 6}, "lowest_empty_orbital": {"eV": 0.82, "percent_on_the_guest": 48}}, "+1": {"nearest_atoms_Å": {"As": [2.39, 2.4, 2.4, 2.4]}, "guest_off_its_site_Å": 0.01, "largest_move_of_a_host_atom_Å": 0.07, "the_cell's_moment_μB": 1, "moment_on_the_guest_μB": 0.8, "highest_filled_orbital": {"eV": -0.15, "percent_on_the_guest": 38}, "lowest_empty_orbital": {"eV": 1.09, "percent_on_the_guest": 52}}, "0": {"nearest_atoms_Å": {"As": [2.39, 2.39, 2.39, 2.4]}, "guest_off_its_site_Å": 0.0, "largest_move_of_a_host_atom_Å": 0.07, "the_cell's_moment_μB": 0, "highest_filled_orbital": {"eV": 0.04, "percent_on_the_guest": 44}, "lowest_empty_orbital": {"eV": 1.88, "percent_on_the_guest": 30}}, "-1": {"nearest_atoms_Å": {"As": [2.39, 2.4, 2.4, 2.4]}, "guest_off_its_site_Å": 0.12, "largest_move_of_a_host_atom_Å": 0.14, "the_cell's_moment_μB": 1, "moment_on_the_guest_μB": 0.55, "highest_filled_orbital": {"eV": 1.09, "percent_on_the_guest": 34}, "lowest_empty_orbital": {"eV": 2.15, "percent_on_the_guest": 27}}}}}, "structure": {"host": {"relaxed_in": "r²SCAN", "relaxed_by": "our DFT code", "cell": {"a": 5.671}, "sites": [["Ga", "3c", 0, 0.5, 0.5], ["Al", "1a", 0, 0, 0], ["As", "4e", 0.2498, 0.2498, 0.2498]], "starting_structure": "an ordered model of a disordered alloy, made by putting other elements into a structure from the Materials Project or the Crystallography Open Database and relaxing it with the learned potential PET-OMat"}, "defect_in_r²SCAN": {"supercell_vectors_Å": [[-5.671, -5.671, 5.671], [-5.671, 5.671, 5.671], [-5.671, 0.0, -11.342]], "the_16_nearest_atoms_from_the_guest_by_charge_Å": {"+2": [["As", 1.4, -1.39, -1.39], ["As", -1.4, 1.38, -1.4], ["As", 1.41, 1.39, 1.39], ["As", -1.4, -1.4, 1.39], ["Al", 0.06, -2.85, 2.84], ["Al", -0.03, 2.85, 2.85], ["Al", -0.06, -2.85, -2.85], ["Al", 0.04, 2.85, -2.86], ["Ga", -2.87, 2.86, 0.04], ["Ga", -2.85, -2.87, -0.07], ["Ga", -2.86, 0.05, 2.86], ["Ga", 2.86, -2.87, 0.05], ["Ga", 2.88, -0.06, 2.86], ["Ga", 2.88, 2.86, -0.06], ["Ga", -2.87, -0.07, -2.88], ["Ga", 2.87, 0.05, -2.88]], "+1": [["As", 1.41, 1.39, 1.39], ["As", -1.41, 1.39, -1.39], ["As", 1.4, -1.4, -1.39], ["As", -1.41, -1.4, 1.39], ["Al", 0.04, -2.84, 2.84], ["Al", -0.03, 2.84, 2.84], ["Al", -0.04, -2.84, -2.85], ["Al", 0.03, 2.84, -2.85], ["Ga", -2.84, -2.86, -0.04], ["Ga", 2.85, -2.85, 0.02], ["Ga", -2.85, 0.03, 2.86], ["Ga", 2.86, -0.04, 2.84], ["Ga", 2.86, 2.85, -0.03], ["Ga", -2.85, 2.85, 0.02], ["Ga", 2.85, 0.03, -2.87], ["Ga", -2.85, -0.04, -2.86]], "0": [["As", 1.4, 1.4, 1.38], ["As", -1.38, 1.4, -1.4], ["As", 1.4, -1.39, -1.4], ["As", -1.4, -1.4, 1.4], ["Al", 0.02, -2.84, 2.83], ["Ga", -2.83, -2.83, -0.01], ["Ga", 2.85, -0.01, 2.82], ["Al", -0.01, -2.83, -2.84], ["Ga", 2.84, -2.83, 0.0], ["Al", 0.0, 2.84, 2.83], ["Ga", -2.84, 0.02, 2.84], ["Ga", -2.83, 0.0, -2.84], ["Ga", -2.83, 2.85, 0.0], ["Al", 0.02, 2.85, -2.84], ["Ga", 2.85, 2.85, -0.02], ["Ga", 2.85, 0.02, -2.85]], "-1": [["As", 1.36, 1.45, 1.35], ["As", -1.35, 1.46, -1.37], ["As", 1.46, -1.27, -1.45], ["As", -1.46, -1.28, 1.45], ["Al", 0.0, -2.72, 2.83], ["Al", 0.01, -2.71, -2.84], ["Ga", -2.85, -2.73, 0.02], ["Ga", 2.85, -2.72, -0.03], ["Ga", 2.84, 0.12, 2.81], ["Ga", -2.82, 0.12, -2.82], ["Ga", -2.81, 2.91, -0.03], ["Al", 0.01, 2.92, 2.8], ["Ga", -2.87, 0.1, 2.86], ["Al", 0.01, 2.92, -2.82], ["Ga", 2.83, 2.91, 0.01], ["Ga", 2.88, 0.09, -2.87]]}}}, "notes": {"on all the methods": ["Charges from +4 to −4 were calculated, in a supercell of 48 atoms whose images lie 9.8 Å apart. There, at one mean-value k-point, away from Γ, VASP relaxed 65 defect structures with PBEsol, and then, with r²SCAN, the best at each charge that the defect held. A relaxation stops, often at its first step in the second functional, once it is predicted to gain under 4 meV more in the first or 8 meV in the second (16 after its first step), and that gain is counted. One that runs out of steps may have up to 50 meV left. The size correction (after Kumagai and Oba) uses a static permittivity of 12.6. Of the structures in PBEsol, 28 began from random distortions, at charges of +2, +1, 0, −1 and −2. Where PBEsol left other forms near the best there, the lowest few were relaxed in r²SCAN too. That stage found no clearly lower state that is counted. That gave a lower state, in the first supercell by 0.25 eV at −4 (from 0 to 2 μB).", "Only the nearest neighbours are listed, so longer bonds may be left out.", "Every value leaves out spin–orbit coupling, which in r²SCAN narrows the host's gap by 0.10 eV (8%). It is strong in the 5d shell of Re, so any level or spin that involves that shell is less sure.", "The host was relaxed with its symmetry kept. On a coarser k-mesh that both codes took, VASP's gap with the supercell's PAW files differs from our DFT code's in HSE06 by −0.017 eV (−1.0%), and in DD-RSH-CAM by −0.084 eV (−4.5%). The conduction-band bottom is set by our DFT code's gap, so depths below it from VASP's cells would change by as much against VASP's own.", "DD-RSH-CAM's share of exact exchange comes from the electronic permittivity in r²SCAN, and wasn't made self-consistent. Fitted to the screening in the random-phase approximation on r²SCAN's bands, its inverse range is 1.20 Å⁻¹.", "The search can still miss a lower structure. In 91 settled defects of a random sample, twelve further random starting structures at each charge that they held lowered the least energy at some Fermi level by over 0.1 eV in 11, in r²SCAN's first supercell. The median of those falls was 0.4 eV (17% of the gap), and the largest 1.9 eV. Counting unstable charges too, 27 of 424 states fell by over 0.1 eV. This record's values include no such further random structures.", "To scale any error here, 0.1 eV is 6% of this crystal's gap in HSE06. The tests and other runs of ours that the methods' notes cite mostly used earlier builds of the programs."], "on r²SCAN": ["Aligned by the mean electrostatic potential, HSE06's valence-band top lies 0.18 eV below r²SCAN's, and its conduction-band bottom 0.21 eV above r²SCAN's, whose gap is 1.28 eV with the supercell's settings. Unless it is said below, a deep level stays put while those edges move, so its depth changes by that edge's shift.", "With r²SCAN, VASP also relaxed the states that are stable or nearly so in a larger supercell, of 96 atoms whose images lie 13.9 Å apart, and corrected them likewise. That changed their energies by −0.31 eV at +2, −0.28 eV at +1, −0.27 eV at 0 and −0.20 eV at −1. In that cell they and the perfect crystal were last relaxed with four k-points in place of one, which by itself changed their energies by up to 0.09 eV. The results include those changes, while the structures and the relaxation that follows a capture are the first cell's. Any other charge takes the change of the nearest one that was repeated. Counting from the valence-band top, the first cell alone gave (+1/0) at 0.46 eV; (0/−1) at 1.56 eV. A still larger cell might move the formation energy by up to as much again, either way.", "At a charge of +2, with two unpaired electrons and 80% of the atoms' spin on one Re, it has 4 As at 2.42 Å, where Ga had 4 As at 2.46 Å. At a charge of +1, with one unpaired electron and 84% of the atoms' spin on one Re, it has 4 As at 2.42 Å, where Ga had 4 As at 2.46 Å. At a charge of 0, it has 4 As at 2.42 Å, where Ga had 4 As at 2.46 Å. At a charge of −1, with one unpaired electron and 67% of the atoms' spin on one Re, it has 4 As at 2.41 Å, where Ga had 4 As at 2.46 Å.", "These energies put the crystal 3 meV per atom above its competing phases of other formulas, which is within the functional's error, so it is taken as level with them, which narrows the chemical potentials' range or fixes them.", "At a charge of +1 the defect can capture an electron from the conduction-band bottom, which frees 1.20 eV. The atoms then move, by 0.9 amu^½ Å in mass-weighted distance, and give 0.08 eV to phonons, so the emission peaks at 1.12 eV. Of that relaxation, 0.03 eV is the correction for the cell's size, mostly for the ions' polarisation beyond it. The motion and its forces are only those within the cell. They relax too little within the cell for the phonons' energy to be told from noise, but by a classical estimate the band is 0.15 eV wide at half its height at 300 K. As it came, that energy is 30 meV, for a Huang–Rhys factor of 2.7, which is only for information. The two states' parabolas cross 3.8 eV up, which is the classical barrier to capture without light. Any error in HSE06's gap passes into these energies. This isn't the light of a transition within Re's own d or f shells, which wasn't calculated. With so little relaxation the barrier can't be told from noise either. In our tests of an earlier version of this method in GaN, emission peaks were 0.15 to 0.9 eV too low, or 4 to 26% of its gap.", "Where Re has a partly filled d or f shell, its levels are less sure, since r²SCAN misplaces such a shell. That near the valence-band top, and at so high a charge, (+2/+1) may not lie in the gap at all, given the error of the correction for the cell's size.", "With the Fermi level at the valence-band top, the formation energy is 3.87 eV at a charge of +4, 8.59 eV at −3 and 11.53 eV at −4. By these runs those charges are never stable, and in a larger cell the defect may not keep them.", "At a charge of +3 and −2, where it isn't stable, the last carriers may be the band's own, which only so small a cell holds near the defect. The level (+2/+1) lies inside r²SCAN's own valence band, and would leave the gap if it moved with that edge to HSE06's. The level (0/−1) lies inside r²SCAN's own conduction band, and would leave the gap if it moved with that edge to HSE06's. The level (0/−1) lies so near the conduction-band bottom that the charge −1 may not be stable.", "The chemical potentials rest on energies at 0 K in r²SCAN, by our DFT code, of the elements, the host and any competing phases, each relaxed within its symmetry and searched for lower magnetic states in small cells. Those phases were picked from lists of known and predicted crystals by earlier calculations and learned potentials' estimates, so one may have been missed. Unmeasured cells that seem to be only the host with a little of the guest weren't counted.", "The potentials depend on a compound of which our lists have no measured structure. If it isn't really so stable, the defect would usually cost less."], "on HSE06": ["Our DFT code then relaxed the perfect cell and twelve of the defect's structures in HSE06, on the same lattice. The perfect cell's atoms hardly moved. The valence-band top and the gap of 1.67 eV are HSE06's by our DFT code for the crystal's own cell, whose atoms were relaxed likewise, but on a k-mesh and with its symmetry kept. That hardly changed the gap.", "At each structure's end our DFT code searched for a lower electronic state, with the net spin free. The atoms were held in that search, so it can miss a state that is lower only once they have moved. At a charge of −4 the state that counts is that search's, with opposed moments and no net spin, and lies 0.04 eV below the state with no net spin from which the search began, which is part of its gain on relaxing.", "With r²SCAN, VASP also relaxed the states that are stable or nearly so in a larger supercell, of 96 atoms whose images lie 13.9 Å apart, and corrected them likewise. That changed their energies by −0.31 eV at +2, −0.28 eV at +1, −0.27 eV at 0 and −0.20 eV at −1. In that cell they and the perfect crystal were last relaxed with four k-points in place of one, which by itself changed their energies by up to 0.09 eV. HSE06 wasn't run in that cell, and its energies at those charges are given the same changes. Any other charge takes the change of the nearest one that was repeated.", "As the Fermi level rises through the gap, the defect's charge goes from +1 to 0, then −1. (+1/0) lies 0.43 eV above the valence-band top and 1.24 eV below the conduction-band bottom. (0/−1) lies 1.65 eV above the valence-band top and 0.02 eV below the conduction-band bottom.", "Counting from the valence-band top, the study from r²SCAN's energies, in the same gap, has (+2/+1) at 0.03 eV; (+1/0) at 0.47 eV; (0/−1) at 1.63 eV.", "At a charge of +1, with one unpaired electron and 76% of the atoms' spin on one Re, it has 4 As at 2.41 Å, where Ga had 4 As at 2.46 Å. At a charge of 0, it has 4 As at 2.40 Å, where Ga had 4 As at 2.46 Å. At a charge of −1, with one unpaired electron and 53% of the atoms' spin on one Re, it has 4 As at 2.41 Å, where Ga had 4 As at 2.46 Å.", "The defect's own relaxation in HSE06 gained 0.02 eV at +4, 0.01 eV at +3, 0.00 eV at +2, 0.00 eV at +1, 0.00 eV at 0, 0.00 eV at −1, 0.01 eV at −2, 0.01 eV at −3 and 0.04 eV at −4.", "At a charge of +1 the defect can capture an electron from the conduction-band bottom, which frees 1.24 eV. The atoms then move, by 1.0 amu^½ Å in mass-weighted distance, and give 0.07 eV to phonons, so the emission peaks at 1.17 eV. Of that relaxation, 0.03 eV is the correction for the cell's size, mostly for the ions' polarisation beyond it. The motion and its forces are only those within the cell. They relax too little within the cell for the phonons' energy to be told from noise, but by a classical estimate the band is 0.14 eV wide at half its height at 300 K. As it came, that energy is 32 meV, for a Huang–Rhys factor of 2.2, which is only for information. The two states' parabolas cross 4.8 eV up, which is the classical barrier to capture without light. Any error in HSE06's gap passes into these energies. This isn't the light of a transition within Re's own d or f shells, which wasn't calculated. With so little relaxation the barrier can't be told from noise either. This hybrid's light, as it's calculated here, wasn't checked against measurement.", "Where Re has a partly filled d or f shell, its levels are less sure, since its starting structures and spins come from semilocal functionals, and a hybrid too can misplace such a shell.", "The level (0/−1) lies so near the conduction-band bottom that the charge −1 may not be stable."], "on DD-RSH-CAM": ["Our DFT code then relaxed the perfect cell and twelve of the defect's structures in DD-RSH-CAM, on the same lattice. The perfect cell's atoms moved by up to 0.01 Å, which gained 0.01 eV, and the defect's structures were given the same moves beforehand. The valence-band top and the gap of 1.89 eV are DD-RSH-CAM's by our DFT code for the crystal's own cell, whose atoms were relaxed likewise, but on a k-mesh and with its symmetry kept. That widened the gap by 0.01 eV. DD-RSH-CAM's share of exact exchange falls from 100% at short range to 9% at long range, which is the inverse of the crystal's electronic permittivity, and is half way between at 0.4 Å.", "At each structure's end our DFT code searched for a lower electronic state, with the net spin free. The atoms were held in that search, so it can miss a state that is lower only once they have moved. For the states that count it found none more than 0.03 eV lower.", "With r²SCAN, VASP also relaxed the states that are stable or nearly so in a larger supercell, of 96 atoms whose images lie 13.9 Å apart, and corrected them likewise. That changed their energies by −0.31 eV at +2, −0.28 eV at +1, −0.27 eV at 0 and −0.20 eV at −1. In that cell they and the perfect crystal were last relaxed with four k-points in place of one, which by itself changed their energies by up to 0.09 eV. DD-RSH-CAM wasn't run in that cell, and its energies at those charges are given the same changes. Any other charge takes the change of the nearest one that was repeated.", "As the Fermi level rises through the gap, the defect's charge goes from +2 to +1, then 0, then −1. (+2/+1) lies 0.02 eV above the valence-band top and 1.88 eV below the conduction-band bottom. (+1/0) lies 0.45 eV above the valence-band top and 1.44 eV below the conduction-band bottom. (0/−1) lies 1.70 eV above the valence-band top and 0.20 eV below the conduction-band bottom.", "Counting from the valence-band top, the study from r²SCAN's energies, in HSE06's gap of 1.7 eV, has (+2/+1) at 0.03 eV; (+1/0) at 0.47 eV; (0/−1) at 1.63 eV. That puts (+2/+1) 1.64 eV, (+1/0) 1.20 eV and (0/−1) 0.04 eV below HSE06's conduction-band bottom.", "At a charge of +2, with two unpaired electrons and 76% of the atoms' spin on one Re, it has 4 As at 2.40 Å, where Ga had 4 As at 2.46 Å. At a charge of +1, with one unpaired electron and 78% of the atoms' spin on one Re, it has 4 As at 2.40 Å, where Ga had 4 As at 2.46 Å. At a charge of 0, it has 4 As at 2.39 Å, where Ga had 4 As at 2.46 Å. At a charge of −1, with one unpaired electron and 55% of the atoms' spin on one Re, it has 4 As at 2.40 Å, where Ga had 4 As at 2.46 Å.", "The defect's own relaxation in DD-RSH-CAM gained 0.02 eV at +4, 0.01 eV at +3, 0.01 eV at +2, 0.01 eV at +1, 0.01 eV at 0, 0.01 eV at −1, 0.01 eV at −2, 0.01 eV at −3 and 0.01 eV at −4.", "At a charge of +1 the defect can capture an electron from the conduction-band bottom, which frees 1.44 eV. The atoms then move, by 1.0 amu^½ Å in mass-weighted distance, and give 0.07 eV to phonons, so the emission peaks at 1.37 eV. Of that relaxation, 0.03 eV is the correction for the cell's size, mostly for the ions' polarisation beyond it. The motion and its forces are only those within the cell. They relax too little within the cell for the phonons' energy to be told from noise, but by a classical estimate the band is 0.14 eV wide at half its height at 300 K. As it came, that energy is 32 meV, for a Huang–Rhys factor of 2.2, which is only for information. The two states' parabolas cross 6.7 eV up, which is the classical barrier to capture without light. Any error in DD-RSH-CAM's gap passes into these energies. This isn't the light of a transition within Re's own d or f shells, which wasn't calculated. With so little relaxation the barrier can't be told from noise either. This hybrid's light, as it's calculated here, wasn't checked against measurement.", "Where Re has a partly filled d or f shell, its levels are less sure, since its starting structures and spins come from semilocal functionals, and a hybrid too can misplace such a shell. That near the valence-band top, and at so high a charge, (+2/+1) may not lie in the gap at all, given the error of the correction for the cell's size."]}, "run_times": ["HSE06 single point, with a search for lower states, in our DFT code, 2 runs (48 atoms): 70 to 146 s each on 8 vCPUs (AMD EPYC).", "HSE06 relaxation, with a search for lower states, in our DFT code, 13 runs (48 atoms): 74 to 1,310 s each on 8 vCPUs (AMD EPYC, Intel Xeon).", "HSE06 band edges of the host in our DFT code, 2 runs (8 atoms): 8 to 12 s each on 16 vCPUs (AMD EPYC).", "HSE06 relaxation of the host's own cell in our DFT code (8 atoms): 14 s on 8 vCPUs (AMD EPYC).", "DD-RSH-CAM single point, with a search for lower states, in our DFT code, 2 runs (48 atoms): 223 to 524 s each on 8 vCPUs (Intel Xeon).", "DD-RSH-CAM relaxation, with a search for lower states, in our DFT code, 13 runs (48 atoms): 177 to 4,796 s each on 8 vCPUs (AMD EPYC, Intel Xeon).", "DD-RSH-CAM band edges of the host in our DFT code, 2 runs (8 atoms): 10 to 13 s each on 16 vCPUs (AMD EPYC).", "DD-RSH-CAM relaxation of the host's own cell in our DFT code (8 atoms): 29 s on 8 vCPUs (Intel Xeon).", "HSE06 single point of a reference in our DFT code, 2 runs (2 to 4 atoms): 20 to 31 s each on 8 vCPUs (AMD EPYC).", "r²SCAN single point, with a search for lower states, in our DFT code, 5 runs (48 atoms): 82 to 261 s each on 8 vCPUs (AMD EPYC, Intel Xeon).", "r²SCAN single point of a reference in our DFT code, 2 runs (2 to 4 atoms): 3 to 13 s each on 8 vCPUs (AMD EPYC, Intel Xeon).", "G₀W₀ of the host in our DFT code (8 atoms): 11 s on 16 vCPUs (AMD EPYC).", "G₀W₀ of a doped supercell in our DFT code (48 atoms): 38 s on 16 vCPUs (AMD EPYC)."]}